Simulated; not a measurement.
{"formula": "Ba2PuTiO6", "space_group": "Fm-3m", "property": "effective masses", "method": {"name": "r²SCAN without spin–orbit coupling or phonons, as the bare bands' conductivity masses, averaged over each edge's carriers at 300 K", "program": "The DFT code and BoltzTraP2 26.3.1"}, "notes": ["The distance to the next band is the least at one k-point, among the states within 0.1 eV of the edge.", "The masses are averaged over magnetic domains.", "The moments are held in their order, which a real crystal may have lost at 300 K. Another order, even of nearly the same energy, can halve or double a heavy mass.", "Values are capped at 50 mₑ. A heavier mass is only rough, and the interpolation's noise can make it far too light.", "In reality an actinide's 5f bands are much changed by spin–orbit coupling and by correlation, which are left out, so the figures for any edge that is made of them are only a rough guide.", "The remaining notes are on the crystal's structure and ground state.", "A partly filled 5f shell has several states in r²SCAN, and a calculation can end in one that is up to 0.1 eV per atom above the lowest, with another gap and another ranking of the magnetic orders.", "r²SCAN puts the filled 5f levels of plutonium too high and the empty ones too low, so the real gap may be much wider than r²SCAN's, as it was by 1.5 to 2 eV in our tests of three dioxides.", "With spin–orbit coupling a gap in r²SCAN is usually too narrow, so it needn't be nearer the real one than the gap without.", "r²SCAN can choose the wrong magnetic order, or give one to a crystal that really has none."], "caution": "Some of these results are doubtful; see the notes after them.", "values": {"electron_mass_mₑ": 32, "electron_density_of_states_mass_mₑ": 30, "effective_density_of_conduction_states_at_300_K_per_cm3": 4.2e+21, "distance_to_the_next_conduction_band_of_its_spin_eV": 0.0, "hole_mass_mₑ": "over 50", "hole_density_of_states_mass_mₑ": 38, "effective_density_of_valence_states_at_300_K_per_cm3": 5.8e+21, "distance_to_the_next_valence_band_of_its_spin_eV": 0.09}, "structure": {"cell": {"a": 8.366}, "sites": [["Ba", "8c", 0.25, 0.25, 0.25], ["Pu", "4a", 0, 0, 0], ["Ti", "4b", 0.5, 0.5, 0.5], ["O", "24e", 0.2634, 0, 0]], "relaxed_in": "r²SCAN", "starting_structure": "a calculated one from the Open Quantum Materials Database"}, "ground_state": {"method": "r²SCAN", "program": "dft", "energy_above_hull_meV_per_atom": 21, "magnetic_order": "antiferromagnetic"}, "notes_on_the_results": {"notes": ["Holes: 1100 mₑ in all directions. Their density-of-states mass, with all bands and valleys, is 37.7 mₑ. At the edge's own wavevector, the next band of its spin lies 0.32 eV lower. Among the states within 0.1 eV of the edge, that vertical distance falls to about 0.09 eV.", "The gap of these bands, 1.23 eV, is well under HSE06's, 3.43, so their edges may be other states than the real ones, or have other shapes.", "The magnetic cell is twice as large as the crystal's primitive cell. That folds the bands, so the next band can be the same one, brought from another wavevector.", "A check of the slopes at some points suggests that the interpolation makes the electrons about 8% too heavy.", "The remaining notes are on the crystal's structure and ground state.", "The ground state's moments on plutonium are the spins alone, without the orbital moments that spin–orbit coupling brings. The real moments on plutonium, and their order, may be quite different, or they may vanish."], "on_the_method": {"known_error": "We have no test on magnets or on bands as narrow as its electrons' and holes', whose masses depend strongly on the functional, and whose real carriers often hop as small polarons."}}, "run_times": {"this_property": ["r²SCAN single point with band energies, 6 runs (20 atoms, 256 k-points, spin-polarised): from 54 s (bands at 2 k-points) to 3.1 min (bands at 320 k-points) on 16 vCPUs, summing to 9.9 min.", "BoltzTraP2, band interpolation and Boltzmann transport (20 atoms, 20 bands, 137 irreducible k-points): 7 s on 4 vCPUs (AMD EPYC).", "Together these used 2.7 vCPU-hours."]}}